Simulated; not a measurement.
{"material": "amorphous SiO₂ on InGaP₂", "family": "amorphous insulators on silicon, germanium and other cubic channels", "design": {"channel": "InGaP2", "host": "Si", "guest": null, "share": 0.4, "nitrogen": 0}, "what": "one periodic stack of amorphous SiO₂ and InGaP₂(001), with two interfaces", "formula": "Ga24In24O110P40Si49", "method": "A stack is periodic, with two abrupt interfaces on InGaP₂(001), and has no native oxide, interlayer, hydrogen or fixed charge. Both of the channel's faces end in Ga and In. The insulator has just enough extra anions to take the electrons of the faces' cut bonds. The channel is an unstrained, ordered cell of eight atoms, and not a random alloy. The insulator was melted and quenched between the faces by the learned potential PET-MAD, with every mass set to 25 u, under restraints that keep the channel whole, its back bonds free of anions, the anions apart and the film unpolarised. Then r²SCAN relaxed it for up to about eight steps at one k-point, with the channel's inner planes held, and lined up the two sides by the potentials at their atoms. The insulator's edges are medians over 6 cells of the glass alone, which PET-MAD quenched and r²SCAN relaxed. They are from PBE0 with 1/ε∞ of exact exchange, in one snapshot of PET-MAD's zero-point and 300 K vibrations. The channel's edges are HSE06's at r²SCAN's lattice, with the valence edge raised as spin–orbit coupling raises r²SCAN's. The code is our DFT code, but for the channel's lattice and spin–orbit shift and the glass's ε∞, which are VASP's.", "check_against_measurements": {"summary": "This method failed its check, against internal photoemission from one group on 12 channels and photoemission from seven groups on silicon. Between channels, a change in the insulator's conduction edge over the channel's valence edge was 0.68 eV off (root mean square), where 0.5 was allowed and predicting no change gives 0.70. A change of insulator was 0.69 eV off for electrons, against 0.64, and 0.87 for holes, against 0.92. Without silica, both were about twice as far off as predicting no change. Against internal photoemission, the conduction edges of insulators other than silica lay 0.5 eV too low on silicon, on average, and 0.5 eV too high on germanium. Barriers for holes were 0.7 eV too high on average, and Al₂O₃'s and HfO₂'s on silicon 0.9 to 2.3 eV too high. Nine of the alloy channels weren't compared, SiGe among them. The channel's gap, which the barrier for electrons subtracts, is unchecked, as are the density, the permittivity and the bonds.", "properties": {}}, "caveats": ["The potential feels no long-range field, and it sets where the ions near the interface end up, and so the interface's dipole. Melting eight pairs again in r²SCAN moved their mean barriers by up to 0.7 eV, and the standard errors leave that out.", "A stack has a gap if r²SCAN gives it over 0.3 eV at its one k-point. The others are averaged in, and the mean is unsound if they are the majority.", "By our own rule, a cell is partly crystallised if its cations' strongest Bragg peak is over half a perfect crystal's. Glassy ones have 0.15 to 0.4 of it, and some lie between.", "The hybrid's gaps of these glasses can miss those of real films by about 2 eV either way. Silica's is 9.9 eV against a measured 8.9 (Afanas'ev and Stesmans, 2000)."], "this_stack": {"electron_barrier_ev": 3.868, "hole_barrier_ev": 4.221, "r2scan_gap_at_one_k_point_ev": 2.06}, "mean_of_all_stacks": {"electron_barrier_ev": 3.939, "hole_barrier_ev": 4.15, "percent_with_a_gap": 90.0}, "partly_crystallised": false, "strongest_bragg_peak_of_the_cations": 0.205, "mean_atom_of_the_channel_faces": {"bonds_to_insulator_anions": 2.062, "bonds_to_insulator_cations": 0.25, "bonds_along_the_face": 0.0, "share_with_under_four_bonds": 0.062}, "largest_force_left_ev_angstrom": 0.095, "quench_ps": 13.8, "structure_from_learned_potential": {"lattice_angstrom": [[11.355, 0.0, 0.0], [0.0, 11.355, 0.0], [0.0, 0.0, 32.917]], "sites_fractional": [["Ga", 0.9749, 0.9758, 0.4273], ["In", 0.2275, 0.2397, 0.4358], ["Ga", 0.9638, 0.4967, 0.4189], ["In", 0.2778, 0.7715, 0.431], ["Ga", 0.5022, 0.9994, 0.4298], ["In", 0.7161, 0.209, 0.4377], ["Ga", 0.5441, 0.5072, 0.4326], ["In", 0.7238, 0.7426, 0.4175], ["P", 0.1061, 0.3741, 0.3902], ["P", 0.3755, 0.1301, 0.3916], ["P", 0.1202, 0.8731, 0.3884], ["P", 0.3944, 0.621, 0.3907], ["P", 0.6243, 0.3616, 0.3892], ["P", 0.8814, 0.1251, 0.3897], ["P", 0.5981, 0.8813, 0.3808], ["P", 0.8806, 0.6351, 0.3787], ["Ga", 0.9946, 0.2449, 0.3451], ["In", 0.2499, 0.0025, 0.345], ["Ga", 0.008, 0.7555, 0.3423], ["In", 0.2513, 0.5037, 0.347], ["Ga", 0.4985, 0.2506, 0.3463], ["In", 0.7515, 0.0017, 0.3445], ["Ga", 0.4926, 0.7441, 0.3432], ["In", 0.7446, 0.4916, 0.3432], ["P", 0.1144, 0.125, 0.3018], ["P", 0.3856, 0.375, 0.3018], ["P", 0.1144, 0.625, 0.3018], ["P", 0.3856, 0.875, 0.3018], ["P", 0.6144, 0.125, 0.3018], ["P", 0.8856, 0.375, 0.3018], ["P", 0.6144, 0.625, 0.3018], ["P", 0.8856, 0.875, 0.3018], ["Ga", 0.0, 0.0, 0.2587], ["In", 0.25, 0.25, 0.2587], ["Ga", 0.0, 0.5, 0.2587], ["In", 0.25, 0.75, 0.2587], ["Ga", 0.5, 0.0, 0.2587], ["In", 0.75, 0.25, 0.2587], ["Ga", 0.5, 0.5, 0.2587], ["In", 0.75, 0.75, 0.2587], ["P", 0.1144, 0.375, 0.2156], ["P", 0.3856, 0.125, 0.2156], ["P", 0.1144, 0.875, 0.2156], ["P", 0.3856, 0.625, 0.2156], ["P", 0.6144, 0.375, 0.2156], ["P", 0.8856, 0.125, 0.2156], ["P", 0.6144, 0.875, 0.2156], ["P", 0.8856, 0.625, 0.2156], ["Ga", 0.0, 0.25, 0.1725], ["In", 0.25, 0.0, 0.1725], ["Ga", 0.0, 0.75, 0.1725], ["In", 0.25, 0.5, 0.1725], ["Ga", 0.5, 0.25, 0.1725], ["In", 0.75, 0.0, 0.1725], ["Ga", 0.5, 0.75, 0.1725], ["In", 0.75, 0.5, 0.1725], ["P", 0.1144, 0.125, 0.1294], ["P", 0.3856, 0.375, 0.1294], ["P", 0.1144, 0.625, 0.1294], ["P", 0.3856, 0.875, 0.1294], ["P", 0.6144, 0.125, 0.1294], ["P", 0.8856, 0.375, 0.1294], ["P", 0.6144, 0.625, 0.1294], ["P", 0.8856, 0.875, 0.1294], ["Ga", 0.0045, 0.0003, 0.0872], ["In", 0.2514, 0.2514, 0.0833], ["Ga", 0.996, 0.5053, 0.0868], ["In", 0.2488, 0.7533, 0.087], ["Ga", 0.5016, 0.0011, 0.085], ["In", 0.7596, 0.2444, 0.087], ["Ga", 0.5043, 0.499, 0.088], ["In", 0.7445, 0.7539, 0.0853], ["P", 0.1113, 0.3867, 0.0445], ["P", 0.395, 0.1313, 0.0385], ["P", 0.1258, 0.8879, 0.0434], ["P", 0.3846, 0.6207, 0.0471], ["P", 0.6322, 0.3841, 0.0466], ["P", 0.9038, 0.129, 0.0426], ["P", 0.6028, 0.87, 0.0418], ["P", 0.8868, 0.6332, 0.0423], ["Ga", 0.0181, 0.2601, 0.9979], ["In", 0.2665, 0.998, 0.9948], ["Ga", 0.0043, 0.7681, 0.0034], ["In", 0.2458, 0.5105, 0.0009], ["Ga", 0.5361, 0.256, 0.0028], ["In", 0.7539, 0.9978, 0.0123], ["Ga", 0.4523, 0.7176, 0.9899], ["In", 0.7729, 0.4849, 0.9993], ["O", 0.0153, 0.7813, 0.8333], ["O", 0.9613, 0.0907, 0.9397], ["O", 0.0822, 0.1296, 0.796], ["Si", 0.3973, 0.0869, 0.5697], ["O", 0.366, 0.5696, 0.4913], ["Si", 0.8858, 0.583, 0.5013], ["O", 0.8175, 0.4837, 0.7526], ["O", 0.51, 0.4049, 0.4752], ["O", 0.372, 0.8602, 0.9712], ["Si", 0.4594, 0.7775, 0.8557], ["Si", 0.7985, 0.7734, 0.6213], ["O", 0.7619, 0.2582, 0.7249], ["O", 0.3513, 0.4511, 0.9037], ["Si", 0.2019, 0.5045, 0.6619], ["O", 0.2932, 0.3399, 0.4904], ["Si", 0.6848, 0.9193, 0.6944], ["O", 0.9805, 0.8877, 0.7634], ["O", 0.5106, 0.1593, 0.5856], ["O", 0.3004, 0.1746, 0.549], ["O", 0.4219, 0.8876, 0.4641], ["O", 0.9457, 0.7047, 0.4848], ["O", 0.6594, 0.1596, 0.9802], ["O", 0.4247, 0.6098, 0.5964], ["O", 0.4249, 0.6547, 0.8776], ["O", 0.937, 0.4501, 0.6807], ["O", 0.5654, 0.1064, 0.7429], ["O", 0.3371, 0.0282, 0.6092], ["O", 0.2966, 0.3571, 0.9737], ["O", 0.6345, 0.6244, 0.4493], ["Si", 0.3886, 0.3512, 0.9371], ["Si", 0.284, 0.8892, 0.7942], ["O", 0.3313, 0.9017, 0.676], ["O", 0.5914, 0.773, 0.8378], ["Si", 0.2784, 0.6649, 0.5141], ["O", 0.6504, 0.5244, 0.6167], ["Si", 0.8741, 0.3763, 0.8407], ["Si", 0.9637, 0.5434, 0.6429], ["O", 0.0069, 0.9394, 0.4811], ["O", 0.0093, 0.3067, 0.7455], ["O", 0.2376, 0.9919, 0.8247], ["O", 0.4696, 0.5412, 0.7391], ["O", 0.9825, 0.4544, 0.6047], ["Si", 0.3781, 0.2572, 0.803], ["O", 0.9779, 0.5197, 0.5316], ["O", 0.876, 0.656, 0.6345], ["Si", 0.0217, 0.088, 0.6611], ["O", 0.9004, 0.345, 0.9721], ["O", 0.1805, 0.7998, 0.779], ["O", 0.182, 0.0011, 0.941], ["O", 0.4863, 0.433, 0.6467], ["O", 0.6255, 0.1626, 0.8956], ["O", 0.4465, 0.8786, 0.8902], ["Si", 0.7083, 0.7515, 0.5366], ["O", 0.1565, 0.3932, 0.6886], ["O", 0.6023, 0.0863, 0.4578], ["Si", 0.4526, 0.1721, 0.7195], ["O", 0.951, 0.9195, 0.894], ["Si", 0.9729, 0.2018, 0.7773], ["Si", 0.4098, 0.878, 0.7164], ["O", 0.1895, 0.7079, 0.4798], ["O", 0.8102, 0.5226, 0.9408], ["O", 0.8899, 0.0994, 0.7583], ["O", 0.5578, 0.3793, 0.8781], ["Si", 0.4798, 0.8793, 0.9378], ["O", 0.5506, 0.2467, 0.6914], ["O", 0.8794, 0.0719, 0.5454], ["O", 0.3929, 0.3974, 0.797], ["O", 0.9598, 0.0813, 0.6176], ["Si", 0.1023, 0.1113, 0.9278], ["O", 0.5485, 0.8966, 0.7062], ["Si", 0.3992, 0.4346, 0.503], ["Si", 0.8783, 0.5729, 0.7852], ["O", 0.8763, 0.8798, 0.6011], ["O", 0.9349, 0.495, 0.8222], ["O", 0.9824, 0.697, 0.9066], ["O", 0.3698, 0.2134, 0.7562], ["O", 0.7999, 0.7822, 0.8676], ["O", 0.804, 0.8491, 0.5207], ["Si", 0.3378, 0.5904, 0.9087], ["O", 0.7024, 0.7453, 0.5856], ["O", 0.6746, 0.2844, 0.6226], ["Si", 0.6601, 0.1664, 0.711], ["O", 0.2034, 0.6329, 0.9002], ["O", 0.9114, 0.2616, 0.816], ["O", 0.2304, 0.5946, 0.5537], ["Si", 0.4182, 0.6263, 0.7052], ["O", 0.2609, 0.2278, 0.8277], ["Si", 0.0019, 0.4044, 0.5594], ["Si", 0.6322, 0.4703, 0.8516], ["O", 0.7747, 0.6586, 0.8023], ["O", 0.3556, 0.7755, 0.5299], ["O", 0.8412, 0.2152, 0.4809], ["Si", 0.0243, 0.3444, 0.6978], ["Si", 0.5172, 0.242, 0.8774], ["O", 0.3901, 0.7441, 0.7295], ["Si", 0.3228, 0.5187, 0.5812], ["Si", 0.0413, 0.7781, 0.785], ["Si", 0.1728, 0.1173, 0.8335], ["O", 0.3605, 0.6136, 0.9572], ["O", 0.4424, 0.9869, 0.5378], ["O", 0.6866, 0.5846, 0.8736], ["O", 0.8412, 0.8695, 0.4409], ["Si", 0.6416, 0.0905, 0.9371], ["O", 0.1167, 0.1302, 0.8787], ["O", 0.0454, 0.4863, 0.9306], ["O", 0.5825, 0.7991, 0.519], ["O", 0.761, 0.6233, 0.5219], ["O", 0.5615, 0.7693, 0.9521], ["O", 0.0937, 0.5953, 0.6534], ["O", 0.1445, 0.1817, 0.4872], ["Si", 0.9391, 0.7914, 0.8737], ["O", 0.1074, 0.6687, 0.9739], ["O", 0.6922, 0.4412, 0.6868], ["O", 0.7754, 0.906, 0.7324], ["O", 0.5274, 0.0107, 0.9459], ["O", 0.4863, 0.2057, 0.8309], ["O", 0.9052, 0.8773, 0.9747], ["O", 0.1594, 0.0559, 0.6581], ["Si", 0.8338, 0.2006, 0.5287], ["O", 0.7272, 0.8285, 0.6595], ["Si", 0.8583, 0.0198, 0.5909], ["Si", 0.6285, 0.4016, 0.6449], ["O", 0.7353, 0.39, 0.8328], ["Si", 0.9016, 0.9728, 0.7364], ["O", 0.004, 0.2234, 0.6739], ["O", 0.1314, 0.3439, 0.5498], ["O", 0.9618, 0.995, 0.6924], ["Si", 0.504, 0.4643, 0.7772], ["O", 0.7238, 0.0624, 0.6018], ["O", 0.3542, 0.9482, 0.7555], ["O", 0.6989, 0.22, 0.545], ["O", 0.3684, 0.1194, 0.6849], ["O", 0.2999, 0.574, 0.6866], ["O", 0.7049, 0.0594, 0.6826], ["O", 0.5167, 0.3554, 0.9598], ["O", 0.3932, 0.424, 0.5523], ["O", 0.9853, 0.6547, 0.7676], ["O", 0.5591, 0.5339, 0.8152], ["Si", 0.913, 0.4291, 0.9312], ["Si", 0.2109, 0.2545, 0.5225], ["O", 0.3734, 0.8067, 0.819], ["O", 0.124, 0.2191, 0.959], ["O", 0.403, 0.2335, 0.9075], ["Si", 0.7096, 0.6978, 0.8443], ["Si", 0.9041, 0.8423, 0.4857], ["Si", 0.0855, 0.6228, 0.9272], ["Si", 0.4552, 0.8638, 0.5133], ["Si", 0.8961, 0.9665, 0.9357], ["Si", 0.5186, 0.5681, 0.63], ["O", 0.7545, 0.9996, 0.9368], ["O", 0.9005, 0.3595, 0.8886], ["O", 0.2534, 0.4595, 0.6185], ["O", 0.909, 0.3023, 0.5513], ["Si", 0.6505, 0.1807, 0.5891], ["O", 0.6071, 0.3792, 0.7605], ["O", 0.8749, 0.4912, 0.4634], ["Si", 0.2974, 0.0276, 0.6562], ["Si", 0.7225, 0.3961, 0.7318], ["O", 0.5111, 0.6554, 0.6689]]}, "structure_after_r2scan": {"lattice_angstrom": [[11.355, 0.0, 0.0], [0.0, 11.355, 0.0], [0.0, 0.0, 32.917]], "sites_fractional": [["Ga", 0.9684, 0.9699, 0.4304], ["In", 0.2192, 0.2295, 0.4353], ["Ga", 0.9574, 0.492, 0.4189], ["In", 0.2691, 0.7705, 0.4316], ["Ga", 0.497, 0.994, 0.4301], ["In", 0.7103, 0.2044, 0.438], ["Ga", 0.5331, 0.5049, 0.4331], ["In", 0.7179, 0.736, 0.4174], ["P", 0.1028, 0.3706, 0.3908], ["P", 0.3727, 0.1275, 0.3918], ["P", 0.1145, 0.8734, 0.3888], ["P", 0.3884, 0.6213, 0.3913], ["P", 0.6189, 0.3596, 0.3903], ["P", 0.8796, 0.1227, 0.3914], ["P", 0.5951, 0.8783, 0.381], ["P", 0.8786, 0.6333, 0.3788], ["Ga", 0.9923, 0.2423, 0.3454], ["In", 0.2478, 0.0001, 0.3451], ["Ga", 0.0063, 0.7542, 0.3423], ["In", 0.2485, 0.5007, 0.3474], ["Ga", 0.4962, 0.2487, 0.3463], ["In", 0.75, 0.9998, 0.3453], ["Ga", 0.4898, 0.7418, 0.3433], ["In", 0.7416, 0.4882, 0.3437], ["P", 0.1144, 0.125, 0.3018], ["P", 0.3856, 0.375, 0.3018], ["P", 0.1144, 0.625, 0.3018], ["P", 0.3856, 0.875, 0.3018], ["P", 0.6144, 0.125, 0.3018], ["P", 0.8856, 0.375, 0.3018], ["P", 0.6144, 0.625, 0.3018], ["P", 0.8856, 0.875, 0.3018], ["Ga", 0.0, 0.0, 0.2587], ["In", 0.25, 0.25, 0.2587], ["Ga", 0.0, 0.5, 0.2587], ["In", 0.25, 0.75, 0.2587], ["Ga", 0.5, 0.0, 0.2587], ["In", 0.75, 0.25, 0.2587], ["Ga", 0.5, 0.5, 0.2587], ["In", 0.75, 0.75, 0.2587], ["P", 0.1144, 0.375, 0.2156], ["P", 0.3856, 0.125, 0.2156], ["P", 0.1144, 0.875, 0.2156], ["P", 0.3856, 0.625, 0.2156], ["P", 0.6144, 0.375, 0.2156], ["P", 0.8856, 0.125, 0.2156], ["P", 0.6144, 0.875, 0.2156], ["P", 0.8856, 0.625, 0.2156], ["Ga", 0.0, 0.25, 0.1725], ["In", 0.25, 0.0, 0.1725], ["Ga", 0.0, 0.75, 0.1725], ["In", 0.25, 0.5, 0.1725], ["Ga", 0.5, 0.25, 0.1725], ["In", 0.75, 0.0, 0.1725], ["Ga", 0.5, 0.75, 0.1725], ["In", 0.75, 0.5, 0.1725], ["P", 0.1144, 0.125, 0.1294], ["P", 0.3856, 0.375, 0.1294], ["P", 0.1144, 0.625, 0.1294], ["P", 0.3856, 0.875, 0.1294], ["P", 0.6144, 0.125, 0.1294], ["P", 0.8856, 0.375, 0.1294], ["P", 0.6144, 0.625, 0.1294], ["P", 0.8856, 0.875, 0.1294], ["Ga", 0.0037, 0.9996, 0.087], ["In", 0.2505, 0.2499, 0.0833], ["Ga", 0.9944, 0.5048, 0.087], ["In", 0.2481, 0.7528, 0.0865], ["Ga", 0.502, 0.999, 0.0852], ["In", 0.7594, 0.2438, 0.0868], ["Ga", 0.5051, 0.4972, 0.0886], ["In", 0.743, 0.7552, 0.0857], ["P", 0.1019, 0.3786, 0.044], ["P", 0.3927, 0.1261, 0.0394], ["P", 0.1199, 0.8834, 0.0426], ["P", 0.3808, 0.6124, 0.0474], ["P", 0.6257, 0.3792, 0.0465], ["P", 0.8999, 0.125, 0.0418], ["P", 0.5975, 0.8647, 0.0418], ["P", 0.8806, 0.6278, 0.0431], ["Ga", 0.005, 0.2578, 0.9954], ["In", 0.2637, 0.9934, 0.9956], ["Ga", 0.9942, 0.7617, 0.0041], ["In", 0.247, 0.489, 0.0023], ["Ga", 0.53, 0.2496, 0.0027], ["In", 0.7478, 0.9935, 0.0126], ["Ga", 0.4361, 0.704, 0.9886], ["In", 0.7614, 0.4846, 0.9996], ["O", 0.9927, 0.7644, 0.832], ["O", 0.9616, 0.0677, 0.9433], ["O", 0.0647, 0.1188, 0.7942], ["Si", 0.3793, 0.0693, 0.5709], ["O", 0.3279, 0.5519, 0.4877], ["Si", 0.8676, 0.5656, 0.4995], ["O", 0.7933, 0.4675, 0.7518], ["O", 0.495, 0.4059, 0.4762], ["O", 0.3606, 0.8503, 0.9716], ["Si", 0.4357, 0.757, 0.8561], ["Si", 0.7767, 0.756, 0.6214], ["O", 0.7394, 0.2408, 0.7237], ["O", 0.3271, 0.4306, 0.9071], ["Si", 0.178, 0.4935, 0.6615], ["O", 0.2848, 0.3188, 0.4912], ["Si", 0.6639, 0.9013, 0.6946], ["O", 0.9601, 0.8741, 0.7636], ["O", 0.4922, 0.144, 0.5858], ["O", 0.281, 0.1558, 0.5504], ["O", 0.413, 0.8821, 0.4639], ["O", 0.9308, 0.6871, 0.4839], ["O", 0.6474, 0.146, 0.9802], ["O", 0.4019, 0.6007, 0.5985], ["O", 0.4059, 0.6327, 0.8781], ["O", 0.9135, 0.429, 0.6786], ["O", 0.5467, 0.087, 0.7435], ["O", 0.3222, 0.0089, 0.6108], ["O", 0.2952, 0.3288, 0.9781], ["O", 0.6241, 0.6221, 0.4499], ["Si", 0.3784, 0.332, 0.9387], ["Si", 0.2597, 0.8662, 0.7941], ["O", 0.3116, 0.8769, 0.6771], ["O", 0.5667, 0.7566, 0.8369], ["Si", 0.2573, 0.6562, 0.5124], ["O", 0.6274, 0.508, 0.6164], ["Si", 0.8545, 0.3634, 0.8409], ["Si", 0.9411, 0.5264, 0.642], ["O", 0.0003, 0.9227, 0.4834], ["O", 0.9851, 0.2933, 0.7447], ["O", 0.2086, 0.9688, 0.8236], ["O", 0.4336, 0.5085, 0.7385], ["O", 0.9677, 0.4425, 0.6032], ["Si", 0.3623, 0.234, 0.8048], ["O", 0.9585, 0.4965, 0.5287], ["O", 0.8516, 0.6372, 0.6342], ["Si", 0.0038, 0.0686, 0.6613], ["O", 0.878, 0.3378, 0.9732], ["O", 0.1578, 0.7777, 0.7772], ["O", 0.1929, 0.0209, 0.9407], ["O", 0.4635, 0.4137, 0.6455], ["O", 0.6167, 0.1542, 0.8959], ["O", 0.4243, 0.8591, 0.8903], ["Si", 0.6953, 0.7364, 0.5357], ["O", 0.135, 0.3808, 0.688], ["O", 0.5977, 0.08, 0.4581], ["Si", 0.4318, 0.1501, 0.7207], ["O", 0.9373, 0.8988, 0.895], ["Si", 0.952, 0.1886, 0.777], ["Si", 0.3909, 0.8554, 0.7176], ["O", 0.1716, 0.7119, 0.4794], ["O", 0.7907, 0.5141, 0.9399], ["O", 0.8684, 0.0851, 0.7589], ["O", 0.534, 0.3666, 0.8767], ["Si", 0.4662, 0.8653, 0.9369], ["O", 0.5256, 0.2258, 0.6915], ["O", 0.861, 0.0526, 0.546], ["O", 0.3756, 0.3744, 0.8003], ["O", 0.9405, 0.0641, 0.6181], ["Si", 0.0922, 0.1104, 0.9264], ["O", 0.5283, 0.8776, 0.7067], ["Si", 0.3791, 0.4255, 0.5024], ["Si", 0.8541, 0.5579, 0.784], ["O", 0.8565, 0.8626, 0.6025], ["O", 0.9122, 0.4817, 0.821], ["O", 0.9587, 0.6736, 0.9034], ["O", 0.3517, 0.193, 0.7577], ["O", 0.7778, 0.7711, 0.866], ["O", 0.7951, 0.831, 0.5212], ["Si", 0.3158, 0.571, 0.9091], ["O", 0.6835, 0.7299, 0.5848], ["O", 0.6551, 0.267, 0.623], ["Si", 0.6376, 0.1483, 0.7105], ["O", 0.1829, 0.6147, 0.8995], ["O", 0.8926, 0.2481, 0.8163], ["O", 0.2094, 0.5919, 0.5534], ["Si", 0.3957, 0.6051, 0.7061], ["O", 0.2463, 0.2017, 0.8295], ["Si", 0.9853, 0.3863, 0.5585], ["Si", 0.611, 0.4569, 0.8507], ["O", 0.7514, 0.6444, 0.8012], ["O", 0.3495, 0.7559, 0.5272], ["O", 0.8314, 0.2015, 0.4826], ["Si", 0.004, 0.328, 0.6969], ["Si", 0.5038, 0.2266, 0.8777], ["O", 0.3773, 0.7219, 0.732], ["Si", 0.2996, 0.5138, 0.581], ["Si", 0.0181, 0.7607, 0.7838], ["Si", 0.1507, 0.0973, 0.8324], ["O", 0.3401, 0.5994, 0.9573], ["O", 0.4261, 0.9699, 0.5392], ["O", 0.665, 0.5716, 0.8725], ["O", 0.8346, 0.8619, 0.4418], ["Si", 0.6323, 0.078, 0.9367], ["O", 0.0904, 0.1114, 0.8767], ["O", 0.026, 0.4767, 0.9346], ["O", 0.5728, 0.7898, 0.5176], ["O", 0.7453, 0.6069, 0.5214], ["O", 0.5457, 0.7533, 0.9509], ["O", 0.0677, 0.5823, 0.6545], ["O", 0.1332, 0.165, 0.4857], ["Si", 0.9174, 0.7743, 0.8727], ["O", 0.0897, 0.6725, 0.9709], ["O", 0.6666, 0.4237, 0.6866], ["O", 0.7544, 0.8909, 0.7327], ["O", 0.5195, 0.9949, 0.9432], ["O", 0.4718, 0.1831, 0.8321], ["O", 0.8886, 0.8655, 0.9765], ["O", 0.1398, 0.0298, 0.658], ["Si", 0.8185, 0.1828, 0.53], ["O", 0.7048, 0.8095, 0.6598], ["Si", 0.8393, 0.002, 0.5916], ["Si", 0.6062, 0.3846, 0.6441], ["O", 0.715, 0.3743, 0.8336], ["Si", 0.8801, 0.9585, 0.7368], ["O", 0.9916, 0.2044, 0.674], ["O", 0.1152, 0.328, 0.548], ["O", 0.9398, 0.9795, 0.6928], ["Si", 0.4809, 0.4426, 0.7775], ["O", 0.7047, 0.045, 0.6022], ["O", 0.3342, 0.9256, 0.7565], ["O", 0.6828, 0.2032, 0.5455], ["O", 0.3454, 0.0943, 0.6874], ["O", 0.2754, 0.5656, 0.6854], ["O", 0.6821, 0.0411, 0.6821], ["O", 0.5095, 0.3465, 0.9588], ["O", 0.3721, 0.4217, 0.5518], ["O", 0.9599, 0.6397, 0.7656], ["O", 0.5391, 0.5186, 0.8134], ["Si", 0.894, 0.4198, 0.9317], ["Si", 0.1963, 0.236, 0.5222], ["O", 0.3447, 0.7832, 0.8205], ["O", 0.0952, 0.2342, 0.9505], ["O", 0.3932, 0.2152, 0.9092], ["Si", 0.6874, 0.685, 0.8432], ["Si", 0.8957, 0.8268, 0.4861], ["Si", 0.065, 0.6121, 0.9271], ["Si", 0.4443, 0.8515, 0.5126], ["Si", 0.8867, 0.9509, 0.9365], ["Si", 0.4959, 0.5506, 0.6306], ["O", 0.7479, 0.992, 0.9357], ["O", 0.8848, 0.3513, 0.8886], ["O", 0.2285, 0.4521, 0.6174], ["O", 0.8937, 0.2811, 0.5544], ["Si", 0.6323, 0.1636, 0.5892], ["O", 0.5858, 0.3597, 0.7606], ["O", 0.8555, 0.4787, 0.4602], ["Si", 0.2782, 0.0034, 0.6573], ["Si", 0.6994, 0.3782, 0.7313], ["O", 0.4926, 0.6323, 0.671]]}, "definitions": "The barrier for holes is the channel's valence edge less the insulator's, and that for electrons is the insulator's conduction edge less the channel's. By our own rule, the glass's valence edge passes over one filled level for every 20 anions, which in oxides usually puts it 0.2 to 0.7 eV under the highest, and with nitrogen can put it further. Its conduction edge passes over up to as many empty levels that are spread over fewer than ten atoms.", "run_times": ["r²SCAN and HSE06 on the channel's crystal in our DFT code (8 atoms): 85 s on 16 vCPUs (Intel Xeon).", "melt, quench and vibrations of the glass with PET-MAD, 6 runs (117 atoms): 2,438 to 2,602 s each on 4 vCPUs (AMD EPYC).", "r²SCAN relaxation of the glass in our DFT code, 6 runs (117 atoms): 114 to 294 s each on 16 vCPUs (AMD EPYC, Intel Xeon).", "levels of the glass in our DFT code, once with HSE06 and twice with dielectric-dependent PBE0, 6 runs (117 atoms): 205 to 374 s each on 16 vCPUs (AMD EPYC, Intel Xeon).", "melt and quench of the insulator on the channel with PET-MAD, 10 runs (247 atoms): 461 to 1,534 s each on 16 vCPUs (AMD EPYC, Intel Xeon).", "r²SCAN relaxation of the stack in our DFT code, 10 runs (247 atoms): 119 to 558 s each on 16 vCPUs (AMD EPYC, Intel Xeon)."]}